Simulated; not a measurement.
{"formula": "Ba4LaMn3O12", "space_group": "R-3m", "property": "phonon spectrum", "method": {"name": "harmonic phonons by finite displacements in r²SCAN+U", "program": "The DFT code for the forces and phonopy 4.13 for the interpolation, with our own scripts for the force constants and sums", "known_error": "In our tests on crystals that r²SCAN makes magnetic metals, the highest optical frequency at Γ, without any longitudinal shift, was typically 4% from the measured one and at worst 19% (12 crystals), but it gave a stable ferromagnet (hcp Co) a large imaginary mode in two programs."}, "notes": ["The force constants are from frozen waves at 4 distinct wavevectors, on a superlattice that is at least 11 Å across. The softest waves were calculated again with more k-points.", "The electrons are smeared by 0.15 eV, which weakens any anomaly that comes from the Fermi surface.", "The sums over the modes are given whether or not the crystal survives to each temperature, and leave out anharmonicity, thermal expansion, the electrons' part and the spins' part.", "The k-points can move a metal's low modes far: in our tests a denser mesh raised one by half in one metal, and made a large imaginary one real in another.", "An instability that the Fermi surface causes between the calculated wavevectors could be missed, as could a weak one to a uniform strain.", "The Debye temperature is that of a Debye spectrum with the same mean frequency, and can lie far from the usual one, which rests on the sound waves.", "The dispersion's lines are in the reciprocal axes of the conventional cell, and run from Γ up to the wave that doubles the primitive cell. A point with * is interpolated, which is least sure for the lowest branches, and can make a real mode imaginary.", "Wavevectors q are in the reciprocal axes of the conventional cell.", "The remaining notes are on the crystal's structure and ground state.", "r²SCAN+U can choose the wrong magnetic order, or give one to a crystal that really has none."], "caution": "Some of these results are doubtful; see the notes after them.", "structure": {"cell": {"a": 5.828, "c": 29.748}, "sites": [["Ba", "6c", 0, 0, 0.131], ["Ba", "6c", 0, 0, 0.2737], ["La", "3a", 0, 0, 0], ["Mn", "3b", 0, 0, 0.5], ["Mn", "6c", 0, 0, 0.4137], ["O", "18h", 0.146, 0.854, 0.4598], ["O", "18h", 0.1553, 0.8447, 0.6166]], "relaxed_in": "r²SCAN+U (U = 1.7 eV on Mn)", "starting_structure": "a guess, made by putting other elements into another crystal's structure, and relaxing or resizing it with learned potentials"}, "values": {"has_imaginary_modes": false, "highest_frequency_cm-1": 743, "optical_frequencies_at_gamma_cm-1": [34, 34, 76, 80, 80, 80, 80, 89, 91, 100, 100, 110, 110, 110, 110, 126, 137, 137, 154, 154, 158, 210, 211, 211, 213, 213, 252, 257, 278, 283, 283, 290, 290, 309, 309, 367, 394, 394, 407, 409, 409, 418, 418, 448, 500, 502, 502, 504, 504, 575, 577, 577, 581, 581, 590, 622, 742], "frequencies_at_zone_boundary_cm-1": {"q = (0, 1/2, 1)": [32, 66, 66, 71, 75, 78, 80, 81, 85, 89, 94, 97, 99, 100, 104, 128, 133, 140, 154, 155, 158, 163, 164, 177, 191, 196, 232, 233, 243, 246, 274, 275, 291, 292, 304, 312, 316, 321, 344, 387, 392, 400, 414, 415, 441, 444, 448, 469, 502, 505, 524, 533, 549, 562, 567, 571, 584, 603, 616, 726], "q = (0, 0, 3/2)": [35, 35, 39, 39, 50, 64, 64, 77, 84, 86, 97, 102, 102, 107, 107, 109, 109, 111, 132, 140, 142, 142, 150, 150, 190, 190, 207, 212, 232, 232, 252, 272, 272, 297, 297, 316, 316, 337, 337, 394, 394, 408, 408, 411, 418, 418, 447, 484, 502, 502, 506, 506, 574, 574, 583, 583, 586, 587, 624, 743], "q = (1/2, 0, 1/2)": [56, 68, 71, 71, 72, 80, 85, 85, 88, 89, 95, 95, 95, 102, 114, 116, 134, 137, 147, 147, 153, 161, 181, 190, 193, 205, 209, 229, 229, 236, 278, 280, 281, 287, 301, 319, 322, 328, 362, 385, 393, 404, 414, 414, 438, 440, 444, 461, 502, 507, 519, 542, 553, 567, 568, 573, 586, 598, 606, 730]}, "dispersion_cm-1": {"(ζ, 0, 0)": {"ζ = 0": [0, 0, 0, 34, 34, 76, 80, 80, 80, 80, 89, 91, 100, 100, 110, 110, 110, 110, 126, 137, 137, 154, 154, 158, 210, 211, 211, 213, 213, 252, 257, 278, 283, 283, 290, 290, 309, 309, 367, 394, 394, 407, 409, 409, 418, 418, 448, 500, 502, 502, 504, 504, 575, 577, 577, 581, 581, 590, 622, 742], "ζ = 3/4*": [42, 54, 59, 62, 72, 74, 77, 80, 83, 94, 98, 101, 101, 107, 112, 117, 119, 123, 139, 139, 142, 151, 158, 167, 194, 198, 217, 219, 230, 240, 264, 277, 285, 292, 294, 317, 317, 321, 349, 393, 396, 404, 410, 418, 422, 432, 446, 475, 501, 507, 514, 524, 555, 570, 573, 577, 585, 599, 618, 736], "ζ = 3/2": [32, 66, 66, 71, 75, 78, 80, 81, 85, 89, 94, 97, 99, 100, 104, 128, 133, 140, 154, 155, 158, 163, 164, 177, 191, 196, 232, 233, 243, 246, 274, 275, 291, 292, 304, 312, 316, 321, 344, 387, 392, 400, 414, 415, 441, 444, 448, 469, 502, 505, 524, 533, 549, 562, 567, 571, 584, 603, 616, 726]}, "(ζ, ζ, 0)": {"ζ = 0": [0, 0, 0, 34, 34, 76, 80, 80, 80, 80, 89, 91, 100, 100, 110, 110, 110, 110, 126, 137, 137, 154, 154, 158, 210, 211, 211, 213, 213, 252, 257, 278, 283, 283, 290, 290, 309, 309, 367, 394, 394, 407, 409, 409, 418, 418, 448, 500, 502, 502, 504, 504, 575, 577, 577, 581, 581, 590, 622, 742], "ζ = 1/3*": [56, 61, 68, 69, 72, 83, 83, 86, 88, 93, 96, 99, 110, 113, 123, 128, 132, 132, 138, 152, 156, 170, 171, 175, 200, 202, 222, 232, 242, 244, 278, 282, 284, 289, 296, 320, 320, 321, 353, 384, 397, 399, 416, 416, 443, 444, 445, 458, 504, 508, 532, 534, 546, 555, 560, 587, 587, 599, 609, 725], "ζ = 1/2": [32, 66, 66, 71, 75, 78, 80, 81, 85, 89, 94, 97, 99, 100, 104, 128, 133, 140, 154, 155, 158, 163, 164, 177, 191, 196, 232, 233, 243, 246, 274, 275, 291, 292, 304, 312, 316, 321, 344, 387, 392, 400, 414, 415, 441, 444, 448, 469, 502, 505, 524, 533, 549, 562, 567, 571, 584, 603, 616, 726]}, "(0, 0, ζ)": {"ζ = 0": [0, 0, 0, 34, 34, 76, 80, 80, 80, 80, 89, 91, 100, 100, 110, 110, 110, 110, 126, 137, 137, 154, 154, 158, 210, 211, 211, 213, 213, 252, 257, 278, 283, 283, 290, 290, 309, 309, 367, 394, 394, 407, 409, 409, 418, 418, 448, 500, 502, 502, 504, 504, 575, 577, 577, 581, 581, 590, 622, 742], "ζ = 3/4*": [20, 20, 37, 37, 39, 74, 74, 76, 83, 87, 87, 101, 101, 104, 109, 109, 109, 109, 120, 139, 139, 153, 153, 155, 196, 196, 211, 227, 227, 227, 252, 275, 275, 296, 296, 306, 312, 312, 358, 394, 394, 409, 409, 409, 418, 418, 447, 492, 502, 502, 505, 505, 575, 575, 581, 582, 582, 589, 623, 742], "ζ = 3/2": [35, 35, 39, 39, 50, 64, 64, 77, 84, 86, 97, 102, 102, 107, 107, 109, 109, 111, 132, 140, 142, 142, 150, 150, 190, 190, 207, 212, 232, 232, 252, 272, 272, 297, 297, 316, 316, 337, 337, 394, 394, 408, 408, 411, 418, 418, 447, 484, 502, 502, 506, 506, 574, 574, 583, 583, 586, 587, 624, 743]}}, "density_of_states": {"bin_width_cm-1": 40, "percent_of_modes": [1, 10, 16, 10, 5, 7, 5, 8, 3, 4, 7, 4, 5, 5, 7, 3, 0, 0, 2]}, "mean_frequency_cm-1": 287, "mean_frequency_by_element_cm-1": {"Ba": 87, "La": 136, "Mn": 315, "O": 359}, "debye_temperature_of_the_mean_frequency_K": 551, "widest_gap_cm-1": 101, "branch_groups": [{"branches": 39, "range_cm-1": [0, 367], "kinetic_energy_percent": {"O": 46, "Ba": 31, "Mn": 15}}, {"branches": 8, "range_cm-1": [384, 448], "kinetic_energy_percent": {"O": 80, "Mn": 20}}, {"branches": 12, "range_cm-1": [458, 624], "kinetic_energy_percent": {"O": 88, "Mn": 12}}, {"branches": 1, "range_cm-1": [725, 743], "kinetic_energy_percent": {"O": 92}}], "zero_point_energy_meV_per_atom": 53.4, "vibrational_free_energy_meV_per_atom": {"50 K": 53, "100 K": 50, "200 K": 36, "298 K": 14, "600 K": -93, "1000 K": -291}, "vibrational_entropy_J_per_K_mol_atoms": {"50 K": 2.8, "100 K": 8.2, "200 K": 17.9, "298 K": 25.5, "600 K": 41.2, "1000 K": 53.5}, "isochoric_heat_capacity_J_per_K_mol_atoms": {"50 K": 5.3, "100 K": 10.7, "200 K": 17.3, "298 K": 20.6, "600 K": 23.6, "1000 K": 24.5}, "isochoric_specific_heat_at_298_K_J_per_g_K": 0.394, "mean_on_site_force_constant_N_per_m": {"Ba": 71, "La": 182, "Mn": 394, "O": 150}, "rms_displacement_along_one_axis_at_298_K_Å": {"Ba": 0.097, "La": 0.074, "Mn": 0.071, "O": 0.111}, "rms_displacement_along_one_axis_at_0_K_Å": {"Ba": 0.039, "La": 0.033, "Mn": 0.037, "O": 0.064}, "rms_displacement_by_axis_at_298_K_Å": {"Ba": {"c": 0.109, "perpendicular to c": 0.09}, "La": {"c": 0.067, "perpendicular to c": 0.077}, "Mn": {"c": 0.074, "perpendicular to c": 0.07}, "O": {"c": 0.117, "perpendicular to c": 0.107}}}, "ground_state": {"method": "r²SCAN+U", "program": "dft", "energy_above_hull_meV_per_atom": 45, "magnetic_order": "ferromagnetic", "kind_of_order_is_decided_in_this_method": false}, "notes_on_the_results": {"notes": ["The zone's boundary is listed only where a wave doubles the cell. The softest mode there has 44% of its kinetic energy on Ba, 22% on La, 18% on Mn and 16% on O.", "It's calculated as a metal, without LO–TO splitting, so if the real crystal has a gap, the top of each band of modes may be too low.", "The forces are those of its calculated ferromagnetic order at 0 K.", "The remaining notes are on the crystal's structure and ground state.", "The magnetic order is undecided, since the lowest states are too close to rank with confidence.", "The ground state's Fermi level lies about 0.2 eV below a gap of about 2.7 eV, with 1 hole between them for every 20 atoms. A functional without exact exchange, or a high symmetry, can spread out a carrier that the real crystal traps.", "The crystal comes out as a metal with its U, which suits insulators: a U favours moments, and an order of charges or orbitals that would open a gap can be missed."]}, "run_times": {"this_property": ["r²SCAN+U single point, 96 runs (spin-polarised): from 19 s (20 atoms, 200 k-points) to 5.9 min (40 atoms, 196 k-points) on 16 vCPUs, summing to 4.0 h.", "phonopy, phonon spectrum and thermal properties from given force constants (20 atoms): 2 s on 4 vCPUs (AMD EPYC).", "phonopy, phonon density of states from given force constants (20 atoms): 2 s on 4 vCPUs (AMD EPYC).", "phonopy, phonon dispersion from given force constants (20 atoms): 2 s on 4 vCPUs (AMD EPYC).", "Together these used 64 vCPU-hours."]}}